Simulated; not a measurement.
{"formula": "Ag4MgO6", "space_group": "R-3m", "property": "orbital make-up of the electronic states", "method": {"name": "r²SCAN, with Löwdin's projections of the states", "program": "our DFT code", "known_error": "In our tests on 61 crystals, our DFT code and VASP agreed within 0.05 eV on a centre and 1 point on a share nine times in ten, but another choice of orbitals often changes a share by 10 to 60% of itself, and typically moves a centre by 0.1 eV, or by 0.3 for an early metal's d and 0.7 for a metal's p."}, "notes": ["Our DFT code projects the states on free atoms' orbitals, made orthogonal by Löwdin's method, and our own script averages over energy, so counts and shares are approximate.", "A shell's centre is the mean energy of the middle 80% of its filled states, over all its element's atoms, and its marks are the means around their 10% and 90% points. Its count includes its share of the bonds, so a formally empty shell has one too.", "What a shell has below the lowest energy that is counted, as in the 2s bands of N, O and F, is left out, so its count can be short.", "Energies are from the valence-band top, and states are counted down to −12 eV. A shell may have gaps between its marks, so its centre is a mean and needn't be a level. Weight in a distant band can pull a mark far out, and the centre too.", "The shares of the highest filled and the lowest empty state are means over any states that are degenerate with them. Those within 0.3 eV can differ, since a flatter band nearby can outweigh that state.", "The rest of the states lies in shells that aren't named, such as most elements' outer s, or in no orbital, as between the atoms. Most metals' empty p shells aren't projected on, so their neighbours' counts and shares take in part of that weight."], "caution": "The crystal's structure or ground state is in some doubt; see the notes after the results.", "values": {"filled_shells": {"Ag 4d": {"electrons_per_atom": 9.3, "centre_eV": -4.11, "lower_mark_eV": -6.7, "upper_mark_eV": -1.1}, "O 2p": {"electrons_per_atom": 5.0, "centre_eV": -3.45, "lower_mark_eV": -6.5, "upper_mark_eV": -1.5}}, "shares_within_0.3_eV_of_the_valence_band_top_percent": {"Ag 4d": 56, "O 2p": 41, "the rest": 3}, "shares_within_0.3_eV_of_the_conduction_band_bottom_percent": {"O 2p": 57, "Ag 4d": 36, "the rest": 7}, "shares_of_the_highest_filled_state_percent": {"Ag 4d": 51, "O 2p": 47, "the rest": 2}, "shares_of_the_lowest_empty_state_percent": {"O 2p": 56, "Ag 4d": 36, "the rest": 8}}, "structure": {"cell": {"a": 6.737, "c": 13.396}, "sites": [["Ag", "3a", 0, 0, 0], ["Ag", "9e", 0.5, 0, 0], ["Mg", "3b", 0, 0, 0.5], ["O", "18h", 0.1371, 0.8629, 0.6004]], "relaxed_in": "r²SCAN", "starting_structure": "a calculated one from the Materials Project"}, "ground_state": {"method": "r²SCAN", "program": "our DFT code", "energy_above_hull_meV_per_atom": 88, "magnetic_order": "none"}, "notes_on_the_results": {"notes": ["The remaining notes are on the crystal's structure and ground state.", "In r²SCAN, a gap as narrow as this crystal's is often half the real one, or less."]}, "run_times": {"this_property": ["Our DFT code, r²SCAN single point with density of states (11 atoms, 6×6×6 k-mesh, 11×11×11 k-mesh for the density of states): 14 s on 16 vCPUs (AMD EPYC)."]}}